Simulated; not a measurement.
{"formula": "Zn2Ga5Al2", "space_group": "Ima2", "property": "electric field gradients and quadrupole couplings", "method": {"name": "r²SCAN", "program": "dft", "known_error": "In our tests on 74 crystals, 83 quadrupole couplings of various elements lay typically 10% from the measured ones, and within 25% four times in five, though small ones can be far off."}, "notes": ["The gradients are for atoms at rest. Vzz is the tensor's principal value of largest size. A coupling is the size of eQVzz/h, for the isotope's tabulated quadrupole moment Q (Stone, IAEA, INDC(NDS)-0833, 2021). A site's number counts its element's sites in the structure's order."], "caution": "Some of these results are doubtful; see the notes after them.", "structure": {"cell": {"a": 13.695, "b": 7.97, "c": 5.787}, "sites": [["Zn", "4a", 0, 0, 0], ["Zn", "4b", 0.25, 0.0348, 0.0393], ["Ga", "4b", 0.25, 0.7863, 0.3412], ["Ga", "8c", 0.0492, 0.7092, 0.8295], ["Ga", "8c", 0.1448, 0.2817, -0.1623], ["Al", "8c", 0.1428, 0.5276, 0.1524]], "relaxed_in": "r²SCAN", "starting_structure": "a calculated one from the Alexandria database"}, "values": {"sites": {"Zn1": {"Vzz_1e21_V_per_m2": 4.97, "asymmetry": 0.65, "isotope": "67Zn", "quadrupole_coupling_size_MHz": 14.7, "highest_NQR_line_MHz": 4.11}, "Zn2": {"Vzz_1e21_V_per_m2": 2.25, "asymmetry": 0.41, "isotope": "67Zn", "quadrupole_coupling_size_MHz": 6.65, "highest_NQR_line_MHz": 1.93}, "Ga1": {"Vzz_1e21_V_per_m2": 1.31, "asymmetry": 0.22, "isotope": "69Ga", "quadrupole_coupling_size_MHz": 5.42, "highest_NQR_line_MHz": 2.73}, "Ga2": {"Vzz_1e21_V_per_m2": 1.89, "asymmetry": 0.86, "isotope": "69Ga", "quadrupole_coupling_size_MHz": 7.81, "highest_NQR_line_MHz": 4.36}, "Ga3": {"Vzz_1e21_V_per_m2": -2.89, "asymmetry": 0.45, "isotope": "69Ga", "quadrupole_coupling_size_MHz": 11.9, "highest_NQR_line_MHz": 6.16}, "Al": {"Vzz_1e21_V_per_m2": 1.55, "asymmetry": 0.63, "Vzz_axis": "at 82° to its shortest bond (to Ga)", "isotope": "27Al", "quadrupole_coupling_size_MHz": 5.48, "highest_NQR_line_MHz": 1.54}}}, "ground_state": {"method": "r²SCAN", "program": "dft", "energy_above_hull_meV_per_atom": 99, "magnetic_order": "none"}, "notes_on_the_results": {"notes": ["By Löwdin's projections, Al's p orbital along the axis of Vzz holds 0.63 electrons, and the two across it 0.75 each on average. These counts move charge from anions to cations, so they compare only between sites with like neighbours, and to about 0.03 electron. In our tests an imbalance of under 0.2 electron followed the gradient poorly.", "At Zn1, Zn2, Ga1, Ga2 and Ga3, a coarser mesh of k-points may change the gradient by up to a quarter, or by 0.04 × 10²¹ V/m² where it is small.", "Where the asymmetry is near 1, Vzz's sign and axis say little.", "The remaining notes are on the crystal's structure and ground state.", "The crystal's relaxation moved far from the starting structure."]}, "run_times": {"this_property": ["r²SCAN single point with electric field gradients, 2 runs (18 atoms): 43 s (300 k-points) and 76 s (648 k-points) on 16 vCPUs (Intel Xeon).", "r²SCAN single point (18 atoms, 300 k-points): 51 s on 16 vCPUs (Intel Xeon).", "Together these used 45 vCPU-minutes."]}}